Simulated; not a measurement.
{"formula": "AlVO4", "space_group": "P6_3mc", "property": "spin–orbit splittings at the band edges", "method": {"name": "r²SCAN with spin–orbit coupling", "program": "dft", "known_error": "In our tests on 11 semiconductors with no atom heavier than tellurium, r²SCAN's split-off energies were typically 5% under the measured ones (in Carrier and Wei, arXiv:cond-mat/0403409), while its gaps are usually too narrow, and its spin splittings have had only one test against measurement (Sakano et al., arXiv:1205.3005)."}, "notes": ["The bands, and so the gap, were made self-consistent with spin–orbit coupling, with no atom moved.", "The remaining notes are on the crystal's structure and ground state.", "In our tests on thirteen oxides of pentavalent V, the gap in r²SCAN was from 13% narrower than the measured one to 30% wider, and more often wider."], "caution": "The crystal's structure or ground state is in some doubt; see the notes after the results.", "structure": {"cell": {"a": 5.624, "c": 9.169}, "sites": [["Al", "2b", "1/3", "2/3", 0], ["V", "2b", "1/3", "2/3", 0.3754], ["O", "2b", "1/3", "2/3", 0.1903], ["O", "6c", 0.4977, 0.5023, 0.4369]], "relaxed_in": "r²SCAN", "starting_structure": "a calculated one from the Open Quantum Materials Database"}, "values": {"r²SCAN_gap_without_the_coupling_eV": 3.77, "r²SCAN_gap_with_the_coupling_eV": 3.76, "valence_top_at": "Γ", "conduction_bottom_at": "M", "valence_spin_splitting_meV": 0, "valence_spin_splitting_coefficient_α_eV_Å": "under 0.05", "conduction_spin_splitting_meV": 0, "conduction_spin_splitting_coefficient_α_eV_Å": "under 0.05"}, "ground_state": {"method": "r²SCAN", "program": "dft", "energy_above_hull_meV_per_atom": 39, "magnetic_order": "none"}, "notes_on_the_results": {"notes": ["Without the coupling, neither edge is a threefold level that lies clear of the other bands, so no split-off energy is given.", "Spins at the valence edge: the band's two branches lie within 1 meV of each other. Near Γ they have no splitting that is linear in k, or one with a coefficient under 0.05 eV Å.", "Spins at the conduction edge: the band's two branches lie within 1 meV of each other. Near M they have no splitting that is linear in k, or one with a coefficient under 0.05 eV Å. The fit gives about 0.016, which is too small to be resolved here.", "The remaining notes are on the crystal's structure and ground state.", "The crystal lies 39 meV per atom above another structure of this formula, one from the Materials Project in space group P-1."]}, "run_times": {"this_property": ["r²SCAN+SOC single point with band energies (12 atoms, 48 k-points, with a search for the band edges over many further k-points): 21 s on 16 vCPUs (AMD EPYC)."]}}